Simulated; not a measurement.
{"formula": "TiCrGeC", "space_group": "P-3m1", "property": "orbital make-up of the electronic states", "method": {"name": "r²SCAN, with Löwdin's projections of the states", "program": "our DFT code", "known_error": "In our tests on 61 crystals, our DFT code and VASP agreed within 0.05 eV on a centre and 1 point on a share nine times in ten, but another choice of orbitals often changes a share by 10 to 60% of itself, and typically moves a centre by 0.1 eV, or by 0.3 for an early metal's d and 0.7 for a metal's p."}, "notes": ["Our DFT code projects the states on free atoms' orbitals, made orthogonal by Löwdin's method, and our own script averages over energy, so counts and shares are approximate.", "A shell's centre is the mean energy of the middle 80% of its filled states, over all its element's atoms, and its marks are the means around their 10% and 90% points. Its count includes its share of the bonds, so a formally empty shell has one too.", "Energies are from the Fermi level, and states are counted down to −17 eV. A shell may have gaps between its marks, so its centre is a mean and needn't be a level. Weight in a distant band can pull a mark far out, and the centre too.", "Densities of states are of both spins, and are converged to about 5%, except beside narrow peaks and in dips. Those at the Fermi level are averaged over about 0.1 eV, so beside a steep edge they take in its tail.", "The rest of the states lies in shells that aren't named, such as most elements' outer s, or in no orbital, as between the atoms. Most metals' empty p shells aren't projected on, so their neighbours' counts and shares take in part of that weight.", "The remaining notes are on the crystal's structure and ground state.", "r²SCAN puts the magnetic metals Cr, Fe and Co too low in energy beside many of their compounds, so one that has been made can seem unstable, most of all where that element is among its competing phases.", "r²SCAN can give a metal moments that are too large, or that the real one lacks, and can choose the wrong order."], "values": {"filled_shells": {"Ti 3d": {"electrons_per_atom": 2.9, "centre_eV": -2.73, "lower_mark_eV": -7.2, "upper_mark_eV": -0.6}, "Cr 3d": {"electrons_per_atom": 5.0, "centre_eV": -2.72, "lower_mark_eV": -6.4, "upper_mark_eV": -0.7}, "Ge 4s": {"electrons_per_atom": 1.5, "centre_eV": -8.8, "lower_mark_eV": -11.2, "upper_mark_eV": -4.5}, "Ge 4p": {"electrons_per_atom": 2.9, "centre_eV": -3.4, "lower_mark_eV": null, "upper_mark_eV": -1.2}, "C 2p": {"electrons_per_atom": 3.4, "centre_eV": -4.09, "lower_mark_eV": -5.8, "upper_mark_eV": -2.3}}, "states_at_the_fermi_level_per_eV_per_atom": 0.37, "mean_states_per_eV_per_atom_in_ranges_from_the_fermi_level": {"−1.5 to 0 eV": 0.48, "−0.3 to 0 eV": 0.31, "0 to 0.3 eV": 0.56, "0 to 1.5 eV": 0.54}, "shares_at_the_fermi_level_percent": {"Ti 3d": 41, "Cr 3d": 40, "Ge 4p": 13, "C 2p": 3, "Ge 4s": 1, "the rest": 3}, "states_at_the_fermi_level_per_eV_per_atom_of_its_element": {"Ti 3d": 0.61, "Cr 3d": 0.59, "Ge 4s": 0.012, "Ge 4p": 0.19, "C 2p": 0.039}}, "structure": {"cell": {"a": 3.059, "c": 12.531}, "sites": [["Ti", "2d", "1/3", "2/3", 0.0928], ["Cr", "2d", "1/3", "2/3", 0.4197], ["Ge", "2d", "1/3", "2/3", 0.7417], ["C", "1a", 0, 0, 0], ["C", "1b", 0, 0, 0.5]], "relaxed_in": "r²SCAN", "starting_structure": "a calculated one, made by putting other elements into a structure from the Materials Project or the Crystallography Open Database and relaxing it with the learned potential PET-OMat"}, "ground_state": {"method": "r²SCAN", "program": "our DFT code", "energy_above_hull_meV_per_atom": 28, "magnetic_order": "antiferromagnetic"}, "notes_on_the_results": {"notes": ["Part of Ge 4p lies far down, among the s bands, which pull its lower mark down to −7.8 eV, so that isn't given as a value.", "Within 1.5 eV of the Fermi level the density of states, per eV and atom and averaged over about 0.1 eV, is highest (0.74) at +0.35 eV. It stays above half of that from −0.03 to +0.53 eV. Within 1.5 eV of the Fermi level it is lowest (0.30) at −0.20 eV."]}, "run_times": {"this_property": ["Our DFT code, r²SCAN single point with density of states (8 atoms, 507 k-points, 3,750-point k-mesh for the density of states, spin-polarised): 52 s on 16 vCPUs (AMD EPYC)."]}}